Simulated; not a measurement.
{"formula": "Y5Rh2In4", "space_group": "Pbam", "property": "surface energy and work function", "of": {"face": "(1 0 0)", "termination": "Y, with In at 0.38 Å beneath it as cut"}, "method": {"name": "r²SCAN on a slab", "program": "dft", "known_error": "In our r²SCAN tests, work functions were 0.2 eV too low on average and up to 0.7 (37 faces of 16 crystals), and five elements' mean surface energies within 21% of measurement; compounds' are untested."}, "notes": ["The surface stress is rough: in our test on one face of a metal, it went from 0.8 to 1.9 N/m with the mesh and the thickness.", "The cut shares one plane's atoms unevenly between the two sides, and a face that ends in a whole plane can have very different values.", "The cut breaks 18.2 Y–In (3.22 to 3.37 Å), 6.1 Y–Rh (2.98 Å), 6.1 Y–Y (3.47 to 3.63 Å), 3.0 In–In (3.27 Å) and 3.0 Rh–In (3.38 Å) bonds per nm², for the two new faces together.", "The slab is bare and stoichiometric. A learned potential (PET-OMat) chose its cut and starting positions, from which r²SCAN relaxed it. A reconstruction may have been missed, and no other thickness was tried."], "values": {"surface_energy_J_per_m2": 1.16, "work_function_eV": 3.33, "tensile_surface_stress_averaged_over_directions_N_per_m": 0.6, "outer_atoms_move_out_from_slab_middle_A": {"Y": -0.36}}, "structure": {"cell": {"a": 8.023, "b": 18.176, "c": 3.626}, "sites": [["Y", "2a", 0, 0, 0], ["Y", "4g", 0.1157, 0.4124, 0], ["Y", "4g", 0.245, 0.2211, 0], ["Rh", "4h", 0.0196, 0.3052, 0.5], ["In", "4h", 0.0713, 0.8494, 0.5], ["In", "4h", 0.2082, 0.5691, 0.5]], "relaxed_in": "r²SCAN", "starting_structure": "a calculated one from the Materials Cloud three-dimensional crystals database, as copied in the data set Massive Atomic Diversity", "slab": {"atoms": 44, "thickness_A": 16.0, "surface_cell": {"a": 3.63, "b": 18.18, "gamma": 90.0}}}, "ground_state": {"method": "r²SCAN", "program": "dft", "energy_above_hull_meV_per_atom": 0, "magnetic_order": "none"}, "notes_on_the_results": {"notes": ["Another cut of this face gives 1.24 J/m², as the mean of its two sides."]}, "run_times": {"this_property": ["The learned potential PET-OMat, first guess at the structure, which DFT may not use (22 atoms): 7 s on 4 vCPUs (AMD EPYC).", "The learned potential PET-OMat, screening and relaxations of candidate slabs, 3 runs (at most 112 atoms): from 73 s (1 face) to 2.7 min (14 faces) on 16 vCPUs, summing to 6.1 min.", "r²SCAN relaxation in a fixed cell, 7 runs (cell with vacuum): from 51 s (22 atoms, 50 k-points, 5 steps) to 2.8 min (88 atoms, 10 k-points, 5 steps) on 16 vCPUs, summing to 12 min.", "r²SCAN single point, 12 runs: from 32 s (22 atoms, 405 k-points) to 2.8 min (88 atoms, 24 k-points, cell with vacuum) on 16 vCPUs, summing to 14 min.", "Together these used 8.8 vCPU-hours.", "These runs were for 7 cuts of its faces together."]}}